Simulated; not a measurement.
{"formula": "CuTeSeCl", "space_group": "P2_1/c", "property": "phonon spectrum", "method": {"name": "harmonic phonons by finite displacements in r²SCAN+rVV10", "program": "The DFT code for the forces and phonopy 4.13 for the interpolation, with our own scripts for the force constants and sums", "known_error": "In our tests of r²SCAN on insulators without moments, the highest optical frequency at Γ, without any longitudinal shift, was typically 1.3% from the measured one (91 crystals) and the entropy at 298 K 1.2% (62), with nine in ten within about 6 and 4%, but one soft polar mode was 30% too low."}, "notes": ["The force constants are from frozen waves at 8 distinct wavevectors, on a superlattice that is at least 9 Å across.", "The LO–TO splitting is from Born charges and ε∞ found by perturbation theory with r²SCAN.", "The optical frequencies at Γ are without the shift of the longitudinal modes.", "The sums over the modes are given whether or not the crystal survives to each temperature, and leave out anharmonicity and thermal expansion.", "An instability between the calculated wavevectors could be missed, as could a weak one to a uniform strain.", "The Debye temperature is that of a Debye spectrum with the same mean frequency, and can lie far from the usual one, which rests on the sound waves.", "The dispersion's lines are in the reciprocal axes of the conventional cell, and run from Γ up to the wave that doubles the primitive cell. A point with * is interpolated, which is least sure for the lowest branches, and can make a real mode imaginary. At ζ = 0 the longitudinal modes have their shift for that direction. On a superlattice under 10 Å across, a low mode with * can be off by half or more, as one was in our test of HfVGe.", "Wavevectors q are in the reciprocal axes of the conventional cell.", "The values leave out spin–orbit coupling.", "The remaining notes are on the crystal's structure and ground state.", "r²SCAN+rVV10 puts Cu's and Ag's filled d levels too high, so such a compound's gap is typically 0.6 to 1.1 eV too narrow, and can close."], "caution": "Some of these results are doubtful; see the notes after them.", "values": {"has_imaginary_modes": false, "highest_frequency_cm-1": 249, "optical_frequencies_at_gamma_cm-1": [27, 29, 49, 54, 57, 71, 71, 72, 74, 75, 78, 91, 92, 102, 104, 104, 106, 113, 116, 122, 124, 146, 150, 157, 157, 165, 168, 168, 169, 182, 182, 189, 194, 195, 199, 200, 205, 218, 219, 226, 226, 230, 231, 238, 242], "highest_longitudinal_frequency_at_gamma_cm-1": 247, "frequencies_at_zone_boundary_cm-1": {"q = (0, 0, 1/2)": [18, 18, 22, 22, 36, 36, 55, 55, 71, 71, 73, 73, 79, 79, 93, 93, 103, 103, 106, 106, 112, 112, 124, 124, 148, 148, 159, 159, 168, 168, 169, 169, 182, 182, 192, 192, 200, 200, 206, 206, 218, 218, 227, 227, 230, 230, 240, 240], "q = (1/2, 0, 1/2)": [31, 31, 38, 38, 46, 46, 56, 56, 63, 63, 73, 73, 83, 83, 85, 85, 97, 97, 111, 111, 114, 114, 130, 130, 151, 151, 158, 158, 162, 162, 172, 172, 180, 180, 190, 190, 194, 194, 206, 206, 214, 214, 225, 225, 230, 230, 248, 248], "q = (1/2, 0, 0)": [33, 33, 34, 39, 39, 52, 58, 59, 63, 64, 71, 74, 79, 84, 85, 89, 97, 97, 110, 112, 112, 114, 127, 131, 148, 154, 156, 159, 162, 165, 171, 172, 178, 181, 192, 192, 194, 195, 207, 209, 210, 212, 225, 226, 230, 230, 248, 249], "q = (1/2, 1/2, 1/2)": [39, 39, 43, 43, 53, 53, 54, 54, 66, 66, 67, 67, 84, 84, 87, 87, 98, 98, 99, 99, 114, 114, 115, 115, 160, 160, 161, 161, 164, 164, 165, 165, 182, 182, 185, 185, 199, 199, 203, 203, 218, 218, 219, 219, 235, 235, 240, 240], "q = (0, 1/2, 1/2)": [40, 40, 45, 45, 54, 54, 54, 54, 65, 65, 70, 70, 85, 85, 85, 85, 101, 101, 101, 101, 117, 117, 118, 118, 157, 157, 160, 160, 165, 165, 166, 166, 183, 183, 188, 188, 199, 199, 202, 202, 219, 219, 221, 221, 235, 235, 238, 238], "q = (1/2, 1/2, 0)": [41, 41, 42, 42, 52, 52, 55, 55, 66, 66, 68, 68, 84, 84, 86, 86, 97, 97, 99, 99, 114, 114, 115, 115, 159, 159, 162, 162, 164, 164, 165, 165, 181, 181, 186, 186, 200, 200, 204, 204, 216, 216, 220, 220, 237, 237, 239, 239], "q = (0, 1/2, 0)": [42, 42, 43, 43, 52, 52, 56, 56, 64, 64, 70, 70, 84, 84, 87, 87, 100, 100, 101, 101, 115, 115, 121, 121, 157, 157, 160, 160, 164, 164, 166, 166, 182, 182, 189, 189, 198, 198, 203, 203, 218, 218, 222, 222, 236, 236, 236, 236]}, "dispersion_cm-1": {"(ζ, 0, 0)": {"ζ = 0": [0, 0, 0, 27, 29, 49, 54, 57, 71, 72, 72, 74, 75, 83, 91, 92, 102, 104, 105, 107, 113, 116, 124, 129, 146, 150, 157, 158, 166, 168, 168, 169, 182, 182, 189, 195, 199, 199, 200, 205, 217, 219, 226, 228, 230, 231, 242, 246], "ζ = 1/4*": [16, 25, 33, 37, 38, 48, 49, 55, 66, 67, 72, 72, 78, 86, 90, 94, 95, 98, 110, 110, 112, 115, 127, 128, 149, 150, 157, 158, 164, 165, 170, 171, 180, 182, 190, 194, 196, 197, 202, 208, 213, 216, 226, 226, 229, 231, 246, 248], "ζ = 1/2": [33, 33, 34, 39, 39, 52, 58, 59, 63, 64, 71, 74, 79, 84, 85, 89, 97, 97, 110, 112, 112, 114, 127, 131, 148, 154, 156, 159, 162, 165, 171, 172, 178, 181, 192, 192, 194, 195, 207, 209, 210, 212, 225, 226, 230, 230, 248, 249]}, "(0, ζ, 0)": {"ζ = 0": [0, 0, 0, 27, 29, 49, 54, 57, 71, 71, 72, 74, 75, 78, 91, 101, 102, 104, 107, 107, 115, 116, 122, 124, 146, 154, 157, 157, 165, 168, 168, 170, 182, 183, 189, 194, 195, 199, 200, 206, 219, 223, 226, 227, 230, 231, 238, 242], "ζ = 1/4*": [24, 35, 36, 41, 41, 48, 55, 60, 67, 68, 70, 71, 74, 79, 91, 94, 102, 103, 104, 110, 110, 117, 121, 123, 151, 154, 157, 157, 165, 166, 167, 169, 181, 186, 187, 190, 196, 200, 202, 206, 216, 219, 223, 226, 234, 235, 237, 240], "ζ = 1/2": [42, 42, 43, 43, 52, 52, 56, 56, 64, 64, 70, 70, 84, 84, 87, 87, 100, 100, 101, 101, 115, 115, 121, 121, 157, 157, 160, 160, 164, 164, 166, 166, 182, 182, 189, 189, 198, 198, 203, 203, 218, 218, 222, 222, 236, 236, 236, 236]}, "(0, 0, ζ)": {"ζ = 0": [0, 0, 0, 27, 29, 49, 54, 57, 71, 72, 72, 74, 75, 82, 91, 92, 102, 104, 105, 107, 113, 116, 122, 124, 146, 150, 157, 159, 168, 168, 168, 169, 182, 182, 189, 195, 199, 200, 205, 210, 217, 219, 226, 227, 230, 231, 238, 242], "ζ = 1/4*": [10, 12, 19, 25, 27, 46, 54, 57, 71, 71, 72, 73, 76, 81, 92, 93, 102, 103, 105, 107, 113, 113, 123, 124, 147, 149, 158, 159, 168, 168, 169, 169, 182, 182, 190, 194, 200, 200, 205, 209, 218, 218, 226, 227, 230, 230, 239, 242], "ζ = 1/2": [18, 18, 22, 22, 36, 36, 55, 55, 71, 71, 73, 73, 79, 79, 93, 93, 103, 103, 106, 106, 112, 112, 124, 124, 148, 148, 159, 159, 168, 168, 169, 169, 182, 182, 192, 192, 200, 200, 206, 206, 218, 218, 227, 227, 230, 230, 240, 240]}}, "density_of_states": {"bin_width_cm-1": 20, "percent_of_modes": [0, 6, 10, 10, 9, 12, 3, 7, 10, 11, 9, 10, 2]}, "mean_frequency_cm-1": 136, "mean_frequency_by_element_cm-1": {"Cu": 123, "Te": 113, "Se": 145, "Cl": 162}, "debye_temperature_of_the_mean_frequency_K": 260, "widest_gap_cm-1": 13, "branch_groups": [{"branches": 24, "range_cm-1": [0, 133], "kinetic_energy_percent": {"Te": 31, "Cu": 28, "Cl": 22, "Se": 19}}, {"branches": 8, "range_cm-1": [146, 172], "kinetic_energy_percent": {"Cu": 39, "Se": 29, "Te": 21, "Cl": 11}}, {"branches": 16, "range_cm-1": [178, 249], "kinetic_energy_percent": {"Cl": 37, "Se": 32, "Te": 17, "Cu": 14}}], "zero_point_energy_meV_per_atom": 25.2, "vibrational_free_energy_meV_per_atom": {"50 K": 24, "100 K": 18, "200 K": -7, "298 K": -43, "600 K": -197, "1000 K": -462}, "vibrational_entropy_J_per_K_mol_atoms": {"50 K": 6.5, "100 K": 16.3, "200 K": 30.6, "298 K": 39.9, "600 K": 57.0, "1000 K": 69.6}, "isochoric_heat_capacity_J_per_K_mol_atoms": {"50 K": 10.0, "100 K": 17.9, "200 K": 22.7, "298 K": 23.9, "600 K": 24.7, "1000 K": 24.8}, "isochoric_specific_heat_at_298_K_J_per_g_K": 0.313, "mean_on_site_force_constant_N_per_m": {"Cu": 70, "Te": 126, "Se": 116, "Cl": 63}, "rms_displacement_along_one_axis_at_298_K_Å": {"Cu": 0.147, "Te": 0.126, "Se": 0.129, "Cl": 0.14}, "rms_displacement_along_one_axis_at_0_K_Å": {"Cu": 0.055, "Te": 0.042, "Se": 0.046, "Cl": 0.061}, "rms_displacement_by_axis_at_298_K_Å": {"Cu": {"a": 0.119, "b": 0.146, "c": 0.158}, "Te": {"a": 0.116, "b": 0.128, "c": 0.13}, "Se": {"a": 0.113, "b": 0.134, "c": 0.128}, "Cl": {"a": 0.131, "b": 0.148, "c": 0.133}}}, "structure": {"cell": {"a": 7.953, "b": 4.825, "c": 11.711, "beta": 117.33}, "sites": [["Cu", "4e", 0.1786, 0.146, 0.2472], ["Te", "4e", 0.2751, -0.005, 0.6354], ["Se", "4e", 0.4192, 0.695, 0.8485], ["Cl", "4e", 0.0845, 0.1259, 0.8815]], "relaxed_in": "r²SCAN+rVV10", "starting_structure": "a calculated one from the Open Quantum Materials Database"}, "ground_state": {"method": "r²SCAN+rVV10", "program": "dft", "energy_above_hull_meV_per_atom": 0, "magnetic_order": "none"}, "notes_on_the_results": {"notes": ["The zone's boundary is listed only where a wave doubles the cell. The softest mode there has 41% of its kinetic energy on Te, 26% on Se, 23% on Cu and 10% on Cl.", "The displacements are rough, since they rest on long waves that slide layers, chains or molecules past one another."]}, "run_times": {"this_property": ["r²SCAN+rVV10 single point, 109 runs: from 25 s (16 atoms, 144 k-points) to 2.5 min (32 atoms, 72 k-points) on 16 vCPUs, summing to 2.0 h.", "r²SCAN DFPT permittivity and Born charges with their ground state (16 atoms, 60 k-points, further k-points of its own for the field's response): 3.0 min on 16 vCPUs (Intel Xeon).", "phonopy, phonon spectrum and thermal properties from given force constants (16 atoms): 3 s on 4 vCPUs (AMD EPYC).", "phonopy, phonon density of states from given force constants (16 atoms): 2 s on 4 vCPUs (AMD EPYC).", "phonopy, phonon dispersion from given force constants (16 atoms): 2 s on 4 vCPUs (AMD EPYC).", "Together these used 33 vCPU-hours."]}}